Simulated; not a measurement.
{"formula": "CoTaNbO6", "space_group": "P4_2nm", "property": "electric field gradients and quadrupole couplings", "method": {"name": "r²SCAN+U (U = 2.3 eV on Co)", "program": "dft", "known_error": "In our tests on 74 crystals, none a known magnet or with a U, 83 quadrupole couplings lay typically 10% from the measured ones, but small ones can be far off, and in four salts with nearly degenerate d orbitals Fe's Mössbauer splittings were mostly 1.6 to 3 times too large."}, "notes": ["The gradients are for atoms at rest. Vzz is the tensor's principal value of largest size. A coupling is the size of eQVzz/h, for the isotope's tabulated quadrupole moment Q (Stone, IAEA, INDC(NDS)-0833, 2021). A site's number counts its element's sites in the structure's order.", "Spin–orbit coupling is left out, which can move the gradients at and beside Ta. In our tests it moved some heavy elements' by next to nothing, and Bi's in Bi₂Se₃ by over half.", "The gradients are those of the magnetic state, whose order, uneven filling of the orbitals or slight distortion can give a site a gradient or an asymmetry that the structure's symmetry forbids. Where it makes a site's atoms differ, the largest is given. An NQR line leaves out the hyperfine field of that order, which would split it.", "The remaining notes are on the crystal's structure and ground state.", "In our tests on oxides, the gap in r²SCAN with a U missed measured ones by 0.5 eV on average, and was about as often too wide as too narrow.", "r²SCAN+U can choose the wrong magnetic order, or give one to a crystal that really has none."], "caution": "Some of these results are doubtful; see the notes after them.", "structure": {"cell": {"a": 4.751, "c": 9.152}, "sites": [["Co", "2a", 0, 0, 0], ["Ta", "2a", 0, 0, 0.3314], ["Nb", "2a", 0, 0, 0.6694], ["O", "4c", 0.1889, 0.1889, 0.4997], ["O", "4c", 0.2042, 0.2042, 0.1765], ["O", "4c", 0.2047, 0.2047, 0.8236]], "relaxed_in": "r²SCAN+U (U = 2.3 eV on Co)", "starting_structure": "a calculated one from the Alexandria database"}, "values": {"sites": {"Co": {"Vzz_1e21_V_per_m2": -9.13, "asymmetry": 0.19, "isotope": "59Co", "quadrupole_coupling_size_MHz": 92.7, "highest_NQR_line_MHz": 19.8}, "Ta": {"Vzz_1e21_V_per_m2": 7.67, "asymmetry": 0.89, "isotope": "181Ta", "quadrupole_coupling_size_MHz": 588, "highest_NQR_line_MHz": 115}, "Nb": {"Vzz_1e21_V_per_m2": 2.76, "asymmetry": 0.36, "Vzz_axis": "at right angles to c", "isotope": "93Nb", "quadrupole_coupling_size_MHz": 21.3, "highest_NQR_line_MHz": 3.52}, "O1": {"Vzz_1e21_V_per_m2": 2.86, "asymmetry": 0.19, "isotope": "17O", "quadrupole_coupling_size_MHz": 1.77, "highest_NQR_line_MHz": 0.527}, "O2": {"Vzz_1e21_V_per_m2": -2.92, "asymmetry": 0.95, "isotope": "17O", "quadrupole_coupling_size_MHz": 1.81, "highest_NQR_line_MHz": 0.481}, "O3": {"Vzz_1e21_V_per_m2": -2.99, "asymmetry": 0.98, "isotope": "17O", "quadrupole_coupling_size_MHz": 1.85, "highest_NQR_line_MHz": 0.491}}}, "ground_state": {"method": "r²SCAN+U", "program": "dft", "energy_above_hull_meV_per_atom": 12, "magnetic_order": "antiferromagnetic"}, "notes_on_the_results": {"notes": ["By Löwdin's projections, Nb's d orbitals hold 2.97 electrons, and dxy + dx²−y² − (dxz + dyz)/2 − dz² is +0.04, with z along the axis of Vzz. These counts move charge from anions to cations, so they compare only between sites with like neighbours, and to about 0.03 electron. A positive imbalance makes Vzz more positive, but uneven p orbitals, which aren't counted, often outweigh it.", "Where the asymmetry is near 1, Vzz's sign and axis say little.", "The remaining notes are on the crystal's structure and ground state.", "The electrons with a U may settle in several states, and this is the lowest that a search found in this cell."]}, "run_times": {"this_property": ["r²SCAN+U single point with electric field gradients (36 atoms, 96 k-points, spin-polarised): 58 s on 16 vCPUs (AMD EPYC).", "r²SCAN+U single point (36 atoms, 96 k-points, spin-polarised): 1.7 min on 16 vCPUs (AMD EPYC).", "Together these used 42 vCPU-minutes."]}}